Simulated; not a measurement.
{"formula": "RbTl2SnBr5", "space_group": "Cmcm", "property": "orbital make-up of the electronic states", "method": {"name": "r²SCAN+rVV10, with Löwdin's projections of the states", "program": "our DFT code", "known_error": "In our tests on 61 crystals, our DFT code and VASP agreed within 0.05 eV on a centre and 1 point on a share nine times in ten, but another choice of orbitals often changes a share by 10 to 60% of itself, and typically moves a centre by 0.1 eV, or by 0.3 for an early metal's d and 0.7 for a metal's p."}, "notes": ["Our DFT code projects the states on free atoms' orbitals, made orthogonal by Löwdin's method, and our own script averages over energy, so counts and shares are approximate.", "A shell's centre is the mean energy of the middle 80% of its filled states, over all its element's atoms, and its marks are the means around their 10% and 90% points. Its count includes its share of the bonds, so a formally empty shell has one too.", "Energies are from the valence-band top, and states are counted down to −17 eV. A shell may have gaps between its marks, so its centre is a mean and needn't be a level. Weight in a distant band can pull a mark far out, and the centre too.", "The shares of the highest filled and the lowest empty state are means over any states that are degenerate with them. Those within 0.3 eV can differ, since a flatter band nearby can outweigh that state.", "The rest of the states lies in shells that aren't named, such as most elements' outer s, or in no orbital, as between the atoms. Most metals' empty p shells aren't projected on, so their neighbours' counts and shares take in part of that weight.", "These states are calculated without spin–orbit coupling, which would split Br 4p, Rb 4p, Sn 5p and Tl 6p.", "The remaining notes are on the crystal's structure and ground state.", "Without spin–orbit coupling, the gap in r²SCAN+rVV10 of a halide of Tl or Pb is typically about 10% too narrow.", "With spin–orbit coupling a gap in r²SCAN+rVV10 is usually too narrow, so it needn't be nearer the real one than the gap without."], "values": {"filled_shells": {"Rb 4p": {"electrons_per_atom": 6.0, "centre_eV": -10.65, "lower_mark_eV": -10.7, "upper_mark_eV": -10.6}, "Tl 6s": {"electrons_per_atom": 1.9, "centre_eV": -4.69, "lower_mark_eV": -5.8, "upper_mark_eV": -1.6}, "Tl 6p": {"electrons_per_atom": 0.8, "centre_eV": null, "lower_mark_eV": null, "upper_mark_eV": -1.7}, "Sn 5s": {"electrons_per_atom": 1.9, "centre_eV": -5.3, "lower_mark_eV": -8.4, "upper_mark_eV": -0.5}, "Sn 5p": {"electrons_per_atom": 1.6, "centre_eV": null, "lower_mark_eV": null, "upper_mark_eV": -1.8}, "Br 4p": {"electrons_per_atom": 5.4, "centre_eV": -2.52, "lower_mark_eV": -4.3, "upper_mark_eV": -1.6}}, "shares_within_0.3_eV_of_the_valence_band_top_percent": {"Br 4p": 54, "Sn 5s": 31, "Sn 5p": 6, "Tl 6p": 5, "Tl 6s": 2, "the rest": 2}, "shares_within_0.3_eV_of_the_conduction_band_bottom_percent": {"Tl 6p": 54, "Sn 5p": 26, "Br 4p": 8, "Tl 6s": 1, "the rest": 11}, "shares_of_the_highest_filled_state_percent": {"Br 4p": 56, "Sn 5s": 33, "Sn 5p": 4, "Tl 6p": 3, "Tl 6s": 2, "the rest": 1}, "shares_of_the_lowest_empty_state_percent": {"Tl 6p": 78, "Br 4p": 3, "Sn 5s": 2, "Sn 5p": 1, "Tl 6s": 1, "the rest": 15}}, "structure": {"cell": {"a": 5.629, "b": 15.513, "c": 14.547}, "sites": [["Rb", "4c", 0, 0.2371, 0.25], ["Tl", "8f", 0, 0.3823, 0.0043], ["Sn", "4c", 0, 0.9458, 0.25], ["Br", "4c", 0, 0.4597, 0.25], ["Br", "8f", 0, 0.067, 0.1092], ["Br", "8f", 0, 0.215, 0.6057]], "relaxed_in": "r²SCAN+rVV10", "starting_structure": "a calculated one from the Alexandria database"}, "ground_state": {"method": "r²SCAN+rVV10", "program": "our DFT code", "energy_above_hull_meV_per_atom": 57, "magnetic_order": "none"}, "notes_on_the_results": {"notes": ["Part of Tl 6p lies far down, among the s bands, which pull its lower mark down to −14.8 eV, and can pull its centre too, which comes out at −4.56 eV, so neither is given as a value.", "Part of Sn 5p lies far down, among the s bands, which pull its lower mark down to −14.9 eV, and can pull its centre too, which comes out at −4.80 eV, so neither is given as a value.", "The highest energy at which Rb 4p holds most of the states is −10.59 eV, and the next band begins 3.05 eV above that.", "The remaining notes are on the crystal's structure and ground state.", "The crystal's relaxation began in space group Cmc2_1 with 18 atoms in the primitive cell, and ended within 0.03 Å of the higher symmetry of space group Cmcm."]}, "run_times": {"this_property": ["Our DFT code, r²SCAN+rVV10 single point with density of states (18 atoms, 75 k-points, 484-point k-mesh for the density of states): 5.3 min on 16 vCPUs (Intel Xeon)."]}}